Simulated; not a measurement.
{"material": "P4/mmm NbRu(110) on P6/mmm NdGa₂(10-12)", "family": "joints between two conductors", "design": {"substrate": "NdGa2", "film": "NbRu", "fit": 1}, "method": "One abrupt interface between two stoichiometric slabs in vacuum, at 0 K, with the film strained to the substrate. Indices are on the axes of each space group's standard setting. Each crystal was relaxed beforehand in r²SCAN+rVV10 in VASP. The learned potential PET-MAD ranked its faces and endings, and with D3 chose the arrangement, and but for magnetic metals and some other magnets set the film's thinning and inner displacements and each slab's far face, which DFT holds as they are. r²SCAN+rVV10 in our DFT code (PAW, 480 eV, dipole correction) relaxed up to 6 Å on each side of the interface, and the same atoms of each slab alone, for up to three pairs of endings. The values are those of the pair with the highest work of separation less the cost of its two cuts, which is the potential's less what the bare slabs gain in DFT.", "check_against_measurements": {"summary": "The works were compared with published values for 30 pairs. The 6 pairs of solid elements, whose values rest on estimated surface energies, were 0.27 J/m² off (root mean square), but the 24 of a metal on a carbide, nitride or boride, mostly measured as liquid drops and then raised by 28% (the median by which the solid metals' calculated surface energies exceed their liquids' measured surface tensions), were 1.3 J/m² too high on average, and their differences hardly beat predicting none (1.15 against 1.26 J/m²). The work functions of 41 faces, nearly all of elements, were 0.31 eV off, and 0.11 eV too low on average. Works between other compounds, and the distance, are unchecked. About a fifth of the library was added after this comparison: most of its magnets, ordered alloys and semimetals, every crystal of over 24 atoms, and those with Pr, Nd or a noble gas.", "properties": {"work of separation": {"bar": "missed, with an error in a change of 1.18 J/m², against a bar of 0.45 and 1.44 for predicting no change", "least_change_taken_as_resolved": "1.45 J/m²"}, "contact potential": {"bar": "missed, with an error in a change of 0.41 eV, against a bar of 0.30 and 0.82 for predicting no change", "least_change_taken_as_resolved": "0.45 eV"}}}, "warnings": ["The 4f electrons of Nd are held in the core, as for a trivalent atom, by pslibrary's PAW files with an added f projector that was set by agreement with VASP.", "Nothing tests how far the two crystals would react in time, or whether this interface could be grown. Other faces, endings or oxygen contents can give very different values."], "substrate": {"formula": "NdGa2", "space_group": "P6/mmm", "lattice_lengths_A": [4.232, 4.232, 4.293], "face": "(10-12)", "cells_in_the_ending": 1, "outer_planes_before_relaxing": "Ga, Ga at 0.6 Å, Nd at 1.2 Å, Ga at 1.9 Å", "on_the_relaxed_bare_face": "each element's outermost atom lies at a depth of 0.0 Å for Ga and 0.9 Å for Nd", "bare_work_function_eV": 4.26}, "film": {"formula": "NbRu", "space_group": "P4/mmm", "lattice_lengths_A": [3.039, 3.039, 3.399], "face": "(110)", "cells_in_the_ending": 1, "outer_planes_before_relaxing": "NbRu, NbRu at 2.1 Å", "on_the_relaxed_bare_face": "each element's outermost atom lies at a depth of 0.0 Å for Nb and 0.3 Å for Ru", "note": "The lattice lengths are the unstrained crystal's, and the bare levels the strained film's.", "bare_work_function_eV": 4.54}, "fit": "5 cells of NbRu(110) on 2 of NdGa₂(10-12), with [1-10] along [1-210], in 71.9 Å² and 102 atoms; the film is strained by +0.0% and −1.5% in the plane and +1.4% along its normal", "values": {"work_of_separation_J_per_m2": 3.16, "shortest_distance_across_A": 2.54, "contact_potential_eV": 0.28}, "standard_errors": {}, "definitions": {"work_of_separation_J_per_m2": "The energy to part the interface into two relaxed slabs, with the film still strained.", "shortest_distance_across_A": "The shortest distance between an atom of the substrate and one of the film.", "contact_potential_eV": "The film's work function less the substrate's, on the bare faces that join."}, "search": ["the learned potential PET-MAD, with D3's dispersion, relaxed 32 placings of 2 pairs of endings, and has a work of separation of 3.31 J/m² for this one", "NdGa₂ ends, before relaxing and in one cell of its face, in Ga, Ga at 0.6 Å, Nd at 1.2 Å, Ga at 1.9 Å", "NbRu ends, before relaxing and in one cell of its face, in NbRu, NbRu at 2.1 Å", "the potential has no spin, and was given La in place of Nd"], "other_endings": ["in the same DFT with NdGa₂ ending in Nd, Ga at 0.6 Å, Ga at 1.2 Å, Nd at 1.9 Å, which ranks 0.21 J/m² behind: contact potential +1.77 eV and work of separation 2.96 J/m², with a bare work function of 2.77 eV for NdGa₂ and Ru–Ga nearest across (its joined cell's furthest atom, of Ga, moved 1.23 Å; less sure, for a rearranged joined cell)"], "bonding": "shortest distance across 2.54 Å (Ru–Ga, the film's atom first); contacts within 1.17 times their covalent radii and 0.7 Å of both atoms' shortest: Ru–Ga 12.5 per nm² at 2.54–2.91 Å, Nb–Ga 15.3 per nm² at 2.64–3.08 Å, Ru–Nd 4.2 per nm² at 2.86–3.42 Å", "structure": {"cell_A": [[4.232, 0.0, 0.0], [0.0, 16.989, 0.0], [0.0, 0.0, 38.4]], "symbols": "Nd Ga Ga Nd Ga Ga Nd Ga Ga Nd Ga Ga Nd Ga Ga Nd Ga Ga Nd Ga Ga Nd Ga Ga Nd Ga Ga Nd Ga Ga Nd Ga Ga Nd Ga Ga Nd Ga Ga Nd Ga Ga Nb Ru Nb Ru Nb Ru Nb Ru Nb Ru Nb Ru Nb Ru Nb Ru Nb Ru Nb Ru Nb Ru Nb Ru Nb Ru Nb Ru Nb Ru Nb Ru Nb Ru Nb Ru Nb Ru Nb Ru Nb Ru Nb Ru Nb Ru Nb Ru Nb Ru Nb Ru Nb Ru Nb Ru Nb Ru Nb Ru", "substrate_atoms": 42, "positions_from_the_learned_potential_A": [[2.1, 3.29, 6.81], [2.11, 16.92, 7.37], [4.22, 1.22, 7.59], [4.23, 6.53, 8.45], [4.22, 3.32, 9.02], [2.11, 4.4, 9.7], [2.12, 1.22, 10.41], [2.11, 6.52, 10.94], [4.22, 7.56, 11.6], [4.23, 4.34, 12.3], [4.23, 1.15, 12.91], [2.12, 2.2, 13.53], [2.12, 7.36, 13.9], [2.11, 4.25, 14.84], [4.23, 5.23, 15.56], [0.0, 2.11, 16.35], [0.0, 7.64, 16.08], [2.12, 16.98, 18.06], [2.12, 6.13, 17.88], [2.12, 2.53, 18.82], [0.0, 4.15, 18.73], [2.1, 11.79, 6.81], [2.11, 8.43, 7.37], [4.22, 9.72, 7.59], [4.23, 15.03, 8.45], [4.22, 11.82, 9.02], [2.11, 12.9, 9.7], [2.12, 9.71, 10.41], [2.11, 15.02, 10.94], [4.22, 16.05, 11.6], [4.23, 12.83, 12.3], [4.23, 9.64, 12.91], [2.12, 10.69, 13.53], [2.12, 16.06, 14.36], [2.11, 12.89, 14.8], [4.23, 14.02, 15.44], [0.0, 10.77, 15.99], [0.01, 15.87, 17.17], [2.12, 8.85, 16.4], [2.12, 13.59, 18.15], [2.12, 9.59, 18.72], [0.01, 11.39, 18.92], [2.12, 16.2, 31.59], [0.01, 0.91, 31.4], [0.0, 16.19, 29.39], [2.12, 0.9, 29.33], [2.12, 16.19, 27.16], [0.0, 0.9, 27.16], [0.01, 16.26, 25.03], [2.12, 0.93, 24.93], [2.12, 16.2, 22.72], [0.01, 0.71, 22.72], [0.01, 16.05, 20.09], [2.13, 0.59, 20.59], [2.12, 2.61, 31.59], [0.01, 4.31, 31.4], [0.0, 2.6, 29.39], [2.12, 4.3, 29.33], [2.12, 2.6, 27.16], [0.0, 4.3, 27.16], [0.0, 2.58, 24.76], [2.12, 4.15, 24.99], [2.12, 2.61, 22.61], [0.01, 4.5, 22.79], [0.0, 2.38, 20.73], [2.12, 4.52, 20.7], [2.12, 6.01, 31.59], [0.01, 7.7, 31.4], [0.0, 6.0, 29.39], [2.12, 7.7, 29.33], [2.12, 6.0, 27.16], [0.0, 7.7, 27.16], [0.0, 5.96, 25.08], [2.12, 7.78, 25.0], [2.12, 6.02, 22.91], [0.01, 7.68, 22.87], [0.0, 6.09, 20.6], [2.12, 7.68, 20.69], [2.12, 9.4, 31.59], [0.01, 11.1, 31.4], [0.0, 9.4, 29.39], [2.12, 11.1, 29.33], [2.12, 9.4, 27.16], [0.0, 11.1, 27.16], [0.0, 9.36, 25.02], [2.12, 10.89, 25.0], [2.12, 9.36, 22.72], [0.0, 10.82, 22.83], [0.01, 9.26, 20.51], [2.12, 11.23, 20.78], [2.12, 12.8, 31.59], [0.01, 14.5, 31.4], [0.0, 12.8, 29.39], [2.12, 14.5, 29.33], [2.12, 12.8, 27.16], [0.0, 14.49, 27.16], [0.0, 12.8, 24.92], [2.12, 14.7, 25.03], [2.12, 12.79, 23.09], [0.01, 14.73, 22.91], [0.0, 12.91, 21.06], [2.12, 14.52, 20.83]], "relaxed_positions_A": [[2.1, 3.29, 6.81], [2.11, 16.92, 7.37], [4.22, 1.22, 7.59], [4.23, 6.53, 8.45], [4.22, 3.32, 9.02], [2.11, 4.4, 9.7], [2.12, 1.22, 10.41], [2.11, 6.52, 10.94], [4.22, 7.56, 11.6], [4.23, 4.34, 12.3], [4.23, 1.15, 12.91], [2.12, 2.2, 13.53], [2.11, 7.36, 13.87], [2.12, 4.27, 14.79], [4.23, 5.38, 15.25], [-0.0, 2.14, 16.24], [-0.0, 7.65, 16.13], [2.12, 16.96, 17.89], [2.12, 5.94, 17.64], [2.12, 2.59, 18.68], [-0.0, 4.13, 18.62], [2.1, 11.79, 6.81], [2.11, 8.43, 7.37], [4.22, 9.72, 7.59], [4.23, 15.03, 8.45], [4.22, 11.82, 9.02], [2.11, 12.9, 9.7], [2.12, 9.71, 10.41], [2.11, 15.02, 10.94], [4.22, 16.05, 11.6], [4.23, 12.83, 12.3], [4.23, 9.64, 12.91], [2.12, 10.69, 13.53], [2.11, 16.05, 14.3], [2.12, 12.87, 14.75], [4.23, 13.96, 15.4], [-0.0, 10.77, 15.92], [-0.0, 15.94, 16.94], [2.12, 8.84, 16.36], [2.12, 13.58, 17.96], [2.12, 9.87, 18.53], [0.0, 11.5, 18.79], [2.12, 16.25, 31.43], [0.01, 0.96, 31.23], [-0.0, 16.25, 29.23], [2.12, 0.96, 29.17], [2.12, 16.25, 27.0], [0.0, 0.95, 27.0], [0.0, 16.34, 24.86], [2.12, 0.99, 24.81], [2.12, 16.27, 22.57], [0.0, 0.75, 22.58], [0.0, 16.06, 19.93], [2.12, 0.64, 20.42], [2.12, 2.66, 31.43], [0.01, 4.36, 31.23], [-0.0, 2.66, 29.23], [2.12, 4.35, 29.17], [2.12, 2.66, 27.0], [0.0, 4.35, 27.0], [0.0, 2.67, 24.49], [2.12, 4.22, 24.85], [2.12, 2.67, 22.46], [0.0, 4.61, 22.63], [0.0, 2.43, 20.65], [2.12, 4.71, 20.52], [2.12, 6.06, 31.43], [0.01, 7.76, 31.23], [-0.0, 6.05, 29.23], [2.12, 7.75, 29.17], [2.12, 6.05, 27.0], [0.0, 7.75, 27.0], [0.0, 6.04, 24.92], [2.12, 7.83, 24.81], [2.12, 6.08, 22.73], [0.0, 7.75, 22.66], [0.0, 6.14, 20.35], [2.12, 7.8, 20.5], [2.12, 9.46, 31.43], [0.01, 11.15, 31.23], [-0.0, 9.45, 29.23], [2.12, 11.15, 29.17], [2.12, 9.45, 27.0], [0.0, 11.15, 27.0], [0.0, 9.4, 24.84], [2.12, 10.92, 24.84], [2.12, 9.42, 22.54], [0.0, 10.85, 22.66], [0.0, 9.28, 20.31], [2.12, 11.36, 20.6], [2.12, 12.85, 31.43], [0.01, 14.55, 31.23], [-0.0, 12.85, 29.23], [2.12, 14.55, 29.17], [2.12, 12.85, 27.0], [0.0, 14.55, 27.0], [0.0, 12.86, 24.72], [2.12, 14.79, 24.88], [2.12, 12.86, 22.93], [0.0, 14.79, 22.78], [0.0, 13.0, 20.96], [2.12, 14.61, 20.64]], "largest_force_eV_per_A": 0.029}, "run_times": ["structure search with the learned potential PET-MAD and D3 (102 atoms): 229 s on 16 vCPUs (AMD EPYC).", "r²SCAN+rVV10 relaxation of a slab in our DFT code, 7 runs (42 to 102 atoms): 96 to 1,166 s each on 16 vCPUs (AMD EPYC).", "r²SCAN+rVV10 single point of a slab in our DFT code, 5 runs (42 to 102 atoms): 34 to 251 s each on 16 vCPUs (AMD EPYC, Intel Xeon)."]}